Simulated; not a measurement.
{"series": "The size of Ir on a site of Ni in metals", "what_changes": "the host", "about": "These values are gathered from the members' own records, and the series may have further members that aren't given here. A pair of members is compared in the methods that have both. The methods disagree on it if two put it in opposite orders, each by more than any stated margin, and it's otherwise too close to tell if one is within that margin. Signs are counted likewise. A percentage is null where the mean size is within the margin. Agreement between methods doesn't show that they're right.", "quantities": [{"quantity": "the relaxation volume, in Å³", "methods_and_checks": ["Plane-wave PAW DFT, from supercells' stresses, with each method on its own lattice. On about 4×4×4 k-points the main method (PBEsol, or RPBE in Fe, Co and Ni) missed 63 measured volumes of solutes and vacancies in elemental metals by just over 25% of their mean size on average, with every clear sign right, which narrowly fails a mark that was set beforehand. It was worst in iron and for both vacancies that were checked, whose contractions came out about twice the measured ones. No compound was checked. The series' departures from straight lines depend on the k-mesh, and are unsure."], "members": [{"member": "B2 NiAl", "PBEsol": 4.3, "r²SCAN": 4.4, "RPBE": 4.1}, {"member": "fluorite-type NiSi2", "PBEsol": 5.7, "r²SCAN": 6.0, "RPBE": 5.4}, {"member": "orthorhombic NiSi", "PBEsol": 6.1, "r²SCAN": 6.2, "RPBE": 5.8}], "agreement": {"margin": 0.7, "all methods": {"on_each_member's_sign": {"agree": 3, "disagree": 0}, "on_each_pair's_order": {"agree": 2, "disagree": 0, "too_close_to_tell": 1}}, "r²SCAN against PBEsol": {"on_each_member's_sign": {"agree": 3, "disagree": 0}, "on_each_pair's_order": {"agree": 2, "disagree": 0, "too_close_to_tell": 1}, "mean_difference": 0.167, "mean_absolute_difference_as_percent_of_the_mean_size": 3.1, "mean_absolute_difference_in_changes_between_members_as_percent_of_their_mean_size": 11.1}, "RPBE against PBEsol": {"on_each_member's_sign": {"agree": 3, "disagree": 0}, "on_each_pair's_order": {"agree": 2, "disagree": 0, "too_close_to_tell": 1}, "mean_difference": -0.267, "mean_absolute_difference_as_percent_of_the_mean_size": 5.0, "mean_absolute_difference_in_changes_between_members_as_percent_of_their_mean_size": 5.6}}}]}